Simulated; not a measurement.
{"formula": "LaGaPo2", "space_group": "R-3m", "property": "spin–orbit splittings at the band edges", "method": {"name": "r²SCAN with spin–orbit coupling", "program": "dft", "known_error": "In our tests on 11 semiconductors with no atom heavier than tellurium, r²SCAN's split-off energies were typically 5% under the measured ones (in Carrier and Wei, arXiv:cond-mat/0403409), while its gaps are usually too narrow, and its spin splittings have had only one test against measurement (Sakano et al., arXiv:1205.3005)."}, "notes": ["The bands, and so the gap, were made self-consistent with spin–orbit coupling, with no atom moved.", "The crystal has an inversion, which with time reversal keeps every level twofold, so no band's spins are split.", "Coordinates of k are in the reciprocal axes of the conventional cell.", "The remaining notes are on the crystal's structure and ground state.", "Nearly all the compounds of Po from which the hull is built are copies of like elements' compounds, so a missing competing phase is likelier than usual.", "Without spin–orbit coupling, the gap in r²SCAN+rVV10 of a compound of Pb, Bi or Po can be far wider than the real one, as it is in PbTe and Bi₂Te₃.", "With spin–orbit coupling a gap in r²SCAN+rVV10 is usually too narrow, so it needn't be nearer the real one than the gap without."], "caution": "Some of these results are doubtful; see the notes after them.", "structure": {"cell": {"a": 4.623, "c": 23.209}, "sites": [["Ga", "3a", 0, 0, 0], ["La", "3b", 0, 0, 0.5], ["Po", "6c", 0, 0, 0.2507]], "relaxed_in": "r²SCAN+rVV10", "starting_structure": "a guess, made by putting other elements into a structure that a learned potential had relaxed, and scaling its cell"}, "values": {"r²SCAN_gap_without_the_coupling_eV": 0.66, "r²SCAN_gap_with_the_coupling_eV": 0.36, "valence_top_at": "zone-boundary point k = (0, 0, 1.5)", "conduction_bottom_at": "zone-boundary point k = (0, 0.5, 1)", "valence_spin_splitting_meV": 0, "valence_spin_splitting_coefficient_α_eV_Å": 0, "conduction_spin_splitting_meV": 0, "conduction_spin_splitting_coefficient_α_eV_Å": 0}, "ground_state": {"method": "r²SCAN+rVV10", "program": "dft", "energy_above_hull_meV_per_atom": 136, "magnetic_order": "none"}, "notes_on_the_results": {"notes": ["In so narrow a gap the coupling may have inverted the bands, which this calculation doesn't check.", "Without the coupling, the valence edge at the zone-boundary point k = (0, 0, 1.5) has three levels within 1.06 eV. With it, the second pair of levels there lies 682 meV lower than the first, and the third 1.99 eV lower. The closest fit to one threefold level has a split-off energy of 1.46 eV. That doesn't count as a value, since levels so far apart may be unrelated, and fit by chance.", "Without the coupling, the conduction edge isn't a threefold level that lies clear of the other bands, so it gets no split-off energy.", "The remaining notes are on the crystal's structure and ground state.", "The crystal's strongest bonds, judged by their lengths, formed layers before its relaxation, and now form a three-dimensional network.", "Another structure of this formula, one built by analogy with a form of LaGaTe₂, in space group P2_1/m, lies 114 meV per atom below the crystal."]}, "run_times": {"this_property": ["r²SCAN single point, 2 runs (4 atoms): 5 s (64 k-points) and 11 s (256 k-points) on 4 vCPUs (Intel Xeon).", "r²SCAN single point with band energies, 2 runs (4 atoms, 196 k-points): 11 s (bands at 8 k-points) and 17 s (bands at 98 k-points) on 4 vCPUs (Intel Xeon).", "r²SCAN+SOC single point with band energies (4 atoms, 108 k-points, with a search for the band edges over many further k-points): 33 s on 16 vCPUs (Intel Xeon).", "Together these used 12 vCPU-minutes."]}}